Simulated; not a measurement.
{"material": "amorphous Er₀.₇Zn₀.₃O₁.₃₅ on Si", "family": "amorphous insulators on silicon, germanium and other cubic channels", "design": {"channel": "Si", "host": "Er", "guest": "Zn", "share": 0.3, "nitrogen": 0}, "what": "one cell of amorphous Er₀.₇Zn₀.₃O₁.₃₅", "formula": "Er32Zn14O62", "method": "Quenched from the melt with the learned potential PET-MAD, which also gave the vibrations, and relaxed with its cell in r²SCAN (our DFT code). The gap with vibrations is from one snapshot, so its difference from the gap at rest is noisy. A gap is at Γ. It passes over one filled level for every 20 anions, and up to as many empty ones that are spread over fewer than ten atoms. The optical permittivity is from r²SCAN in VASP.", "check_against_measurements": {"summary": "This method failed its check, against internal photoemission from one group on 12 channels and photoemission from seven groups on silicon. Between channels, a change in the insulator's conduction edge over the channel's valence edge was 0.68 eV off (root mean square), where 0.5 was allowed and predicting no change gives 0.70. A change of insulator was 0.69 eV off for electrons, against 0.64, and 0.87 for holes, against 0.92. Without silica, both were about twice as far off as predicting no change. Against internal photoemission, the conduction edges of insulators other than silica lay 0.5 eV too low on silicon, on average, and 0.5 eV too high on germanium. Barriers for holes were 0.7 eV too high on average, and Al₂O₃'s and HfO₂'s on silicon 0.9 to 2.3 eV too high. Nine of the alloy channels weren't compared, SiGe among them. The channel's gap, which the barrier for electrons subtracts, is unchecked, as are the density, the permittivity and the bonds.", "properties": {}}, "known_limit": "Where our DFT code holds a lanthanide's 4f shell in the core, it uses pslibrary's PAW files with an added f projector. That projector was set by agreement with VASP, so a repeat in VASP isn't wholly independent.", "caveats": ["The learned potential treated Er as Y. DFT has Er with its 4f shell in the core, so the edges leave out any 4f levels.", "By our own rule, a cell is partly crystallised if its cations' strongest Bragg peak is over half a perfect crystal's. Glassy ones have 0.15 to 0.4 of it, and some lie between.", "The hybrid's gaps of these glasses can miss those of real films by about 2 eV either way. Silica's is 9.9 eV against a measured 8.9 (Afanas'ev and Stesmans, 2000)."], "quench_ps": 14.7, "partly_crystallised": false, "density_g_cm3": 8.116, "optical_permittivity_zz": 3.813, "gap_ev": {"r2scan": 3.284, "hse06": 4.365, "dielectric_dependent_pbe0": 5.208, "dielectric_dependent_pbe0_with_vibrations": 4.993}, "cations": {"Er": {"anions_around": 6.188, "median_bond_angstrom": 2.258}, "Zn": {"anions_around": 4.071, "median_bond_angstrom": 1.976}}, "largest_force_left_ev_angstrom": 0.016, "structure_from_learned_potential": {"lattice_angstrom": [[11.551, 0.0, 0.0], [0.0, 11.551, 0.0], [0.0, 0.0, 11.551]], "sites_fractional": [["Zn", 0.9885, 0.3973, 0.3845], ["O", 0.4694, 0.6768, 0.4131], ["O", 0.6046, 0.143, 0.3339], ["Er", 0.8423, 0.1195, 0.7092], ["Er", 0.0157, 0.6674, 0.3752], ["Zn", 0.4436, 0.6067, 0.9099], ["O", 0.1672, 0.1818, 0.9388], ["Er", 0.2296, 0.5186, 0.2537], ["Er", 0.4307, 0.3166, 0.0276], ["O", 0.7193, 0.0331, 0.5701], ["Er", 0.0936, 0.1443, 0.4004], ["O", 0.5919, 0.9444, 0.176], ["Zn", 0.6938, 0.4233, 0.569], ["Er", 0.9608, 0.9605, 0.196], ["Er", 0.593, 0.8686, 0.5941], ["Er", 0.3378, 0.8396, 0.773], ["Zn", 0.0638, 0.672, 0.8203], ["Zn", 0.7623, 0.4624, 0.3149], ["Er", 0.3837, 0.3734, 0.7188], ["O", 0.0324, 0.973, 0.3722], ["O", 0.3902, 0.4534, 0.3338], ["O", 0.1093, 0.6012, 0.9619], ["O", 0.0927, 0.1307, 0.1714], ["Er", 0.7051, 0.041, 0.0388], ["O", 0.4384, 0.2326, 0.5716], ["O", 0.8032, 0.6433, 0.0488], ["Er", 0.941, 0.5286, 0.1035], ["O", 0.4668, 0.7368, 0.6738], ["O", 0.2578, 0.3957, 0.1025], ["O", 0.6946, 0.8251, 0.4284], ["O", 0.0006, 0.3815, 0.9923], ["O", 0.7119, 0.5865, 0.5719], ["O", 0.5584, 0.4472, 0.0877], ["O", 0.963, 0.0641, 0.8635], ["Er", 0.7374, 0.7748, 0.8969], ["O", 0.6812, 0.6044, 0.2941], ["Zn", 0.6378, 0.6654, 0.4436], ["O", 0.561, 0.445, 0.693], ["O", 0.3339, 0.9199, 0.1841], ["Er", 0.4684, 0.8441, 0.0572], ["O", 0.9801, 0.5312, 0.7531], ["Zn", 0.3477, 0.5856, 0.4862], ["O", 0.3386, 0.669, 0.1855], ["Zn", 0.6934, 0.3278, 0.0706], ["Er", 0.4416, 0.0738, 0.2578], ["Zn", 0.911, 0.4051, 0.8426], ["O", 0.3478, 0.7366, 0.9401], ["Zn", 0.2049, 0.2575, 0.1872], ["O", 0.3713, 0.462, 0.8941], ["Er", 0.5117, 0.0627, 0.8436], ["O", 0.6994, 0.1265, 0.8459], ["O", 0.8529, 0.1276, 0.1154], ["Er", 0.1933, 0.7319, 0.0657], ["O", 0.8031, 0.0122, 0.3053], ["O", 0.6954, 0.3474, 0.4193], ["Er", 0.1054, 0.884, 0.6051], ["O", 0.9938, 0.5171, 0.5084], ["O", 0.2854, 0.4618, 0.5745], ["O", 0.1546, 0.3479, 0.3302], ["O", 0.1659, 0.2304, 0.5611], ["O", 0.9243, 0.7723, 0.8274], ["O", 0.3474, 0.1749, 0.1285], ["Er", 0.7414, 0.7649, 0.1948], ["O", 0.9646, 0.2774, 0.7403], ["O", 0.4739, 0.9548, 0.4245], ["O", 0.4687, 0.2495, 0.8451], ["O", 0.9597, 0.7733, 0.534], ["O", 0.2286, 0.0049, 0.7018], ["Er", 0.1233, 0.1553, 0.7506], ["Er", 0.5049, 0.5732, 0.2294], ["Er", 0.3368, 0.8067, 0.353], ["Er", 0.345, 0.048, 0.548], ["O", 0.9347, 0.2418, 0.3941], ["O", 0.6031, 0.912, 0.9297], ["Er", 0.2342, 0.04, 0.0462], ["Zn", 0.9677, 0.9059, 0.9229], ["O", 0.578, 0.7016, 0.1035], ["Er", 0.7878, 0.2065, 0.285], ["O", 0.2128, 0.6556, 0.3994], ["Er", 0.0851, 0.4083, 0.6302], ["O", 0.248, 0.8968, 0.4895], ["O", 0.6045, 0.63, 0.8717], ["O", 0.4709, 0.9847, 0.6827], ["Er", 0.9896, 0.1946, 0.0086], ["Zn", 0.639, 0.965, 0.3419], ["O", 0.1711, 0.7623, 0.7343], ["Er", 0.1794, 0.4276, 0.9339], ["O", 0.8258, 0.8877, 0.0464], ["O", 0.9078, 0.7919, 0.2776], ["Zn", 0.5822, 0.6179, 0.7003], ["O", 0.3683, 0.9719, 0.9292], ["O", 0.0927, 0.8979, 0.0453], ["O", 0.2007, 0.3436, 0.7687], ["O", 0.9801, 0.0323, 0.6068], ["Er", 0.617, 0.19, 0.5155], ["O", 0.7613, 0.4097, 0.9251], ["O", 0.0891, 0.6285, 0.1883], ["O", 0.7297, 0.2738, 0.6498], ["Er", 0.6487, 0.3146, 0.8121], ["Er", 0.3165, 0.3182, 0.4444], ["Er", 0.8652, 0.9317, 0.4643], ["O", 0.9211, 0.5204, 0.2927], ["O", 0.5899, 0.2001, 0.0552], ["O", 0.8064, 0.369, 0.177], ["Zn", 0.6675, 0.5524, 0.0084], ["O", 0.7218, 0.7807, 0.7045], ["O", 0.3008, 0.1398, 0.3747], ["Er", 0.8697, 0.6629, 0.6524]]}, "structure_after_r2scan": {"lattice_angstrom": [[11.384, 0.046, 0.4], [0.046, 11.285, 0.065], [0.4, 0.065, 11.577]], "sites_fractional": [["Zn", 0.9805, 0.3904, 0.3967], ["O", 0.4595, 0.6807, 0.4034], ["O", 0.6006, 0.1436, 0.3441], ["Er", 0.8483, 0.1263, 0.7052], ["Er", 0.0083, 0.6675, 0.3705], ["Zn", 0.4526, 0.6026, 0.9087], ["O", 0.1733, 0.1852, 0.9378], ["Er", 0.2291, 0.5182, 0.2549], ["Er", 0.4247, 0.3169, 0.0285], ["O", 0.7263, 0.0363, 0.579], ["Er", 0.0893, 0.1274, 0.4273], ["O", 0.5974, 0.9387, 0.1741], ["Zn", 0.7029, 0.4254, 0.5646], ["Er", 0.9576, 0.9636, 0.1951], ["Er", 0.611, 0.8705, 0.6118], ["Er", 0.3397, 0.8424, 0.7771], ["Zn", 0.0635, 0.6703, 0.8241], ["Zn", 0.7567, 0.4656, 0.3121], ["Er", 0.3844, 0.3712, 0.7147], ["O", 0.0311, 0.9668, 0.3577], ["O", 0.3883, 0.4521, 0.3285], ["O", 0.107, 0.6017, 0.967], ["O", 0.0828, 0.1318, 0.162], ["Er", 0.7044, 0.0431, 0.0318], ["O", 0.4342, 0.2323, 0.5724], ["O", 0.8134, 0.6406, 0.0432], ["Er", 0.9469, 0.5302, 0.1079], ["O", 0.4773, 0.7426, 0.6816], ["O", 0.2493, 0.399, 0.1033], ["O", 0.6914, 0.83, 0.4418], ["O", 0.9976, 0.3821, 0.9928], ["O", 0.7154, 0.5928, 0.5623], ["O", 0.5494, 0.4458, 0.0862], ["O", 0.9682, 0.0719, 0.8592], ["Er", 0.7455, 0.7726, 0.8951], ["O", 0.6758, 0.6107, 0.2885], ["Zn", 0.6259, 0.6715, 0.4411], ["O", 0.5606, 0.4439, 0.6884], ["O", 0.3364, 0.9265, 0.1826], ["Er", 0.4693, 0.8435, 0.0552], ["O", 0.9809, 0.5344, 0.7553], ["Zn", 0.3372, 0.5849, 0.4774], ["O", 0.3403, 0.673, 0.1813], ["Zn", 0.6843, 0.3209, 0.0783], ["Er", 0.4469, 0.0796, 0.2506], ["Zn", 0.9122, 0.4036, 0.8476], ["O", 0.3547, 0.7375, 0.9407], ["Zn", 0.1916, 0.258, 0.1989], ["O", 0.3716, 0.4596, 0.8909], ["Er", 0.5161, 0.0619, 0.8392], ["O", 0.7015, 0.1326, 0.8472], ["O", 0.845, 0.1252, 0.1141], ["Er", 0.1948, 0.7307, 0.0641], ["O", 0.802, 0.0121, 0.3112], ["O", 0.6962, 0.3433, 0.4206], ["Er", 0.1009, 0.8761, 0.6224], ["O", 0.9816, 0.5167, 0.5163], ["O", 0.2839, 0.4597, 0.5751], ["O", 0.1539, 0.3504, 0.3426], ["O", 0.1672, 0.2303, 0.5689], ["O", 0.9352, 0.787, 0.8154], ["O", 0.3387, 0.1781, 0.1342], ["Er", 0.7411, 0.7687, 0.1825], ["O", 0.9671, 0.2799, 0.7343], ["O", 0.4596, 0.9503, 0.4092], ["O", 0.4713, 0.2489, 0.8466], ["O", 0.9634, 0.7741, 0.532], ["O", 0.2259, 0.9995, 0.7054], ["Er", 0.1285, 0.1599, 0.7566], ["Er", 0.5033, 0.5776, 0.2258], ["Er", 0.3277, 0.8149, 0.3499], ["Er", 0.3455, 0.0427, 0.5448], ["O", 0.9337, 0.2285, 0.3942], ["O", 0.6091, 0.9124, 0.9245], ["Er", 0.2358, 0.0442, 0.052], ["Zn", 0.9737, 0.9098, 0.9249], ["O", 0.5856, 0.7013, 0.0917], ["Er", 0.788, 0.2052, 0.2876], ["O", 0.2026, 0.6564, 0.3965], ["Er", 0.0891, 0.4116, 0.6319], ["O", 0.231, 0.9056, 0.4891], ["O", 0.6194, 0.6215, 0.867], ["O", 0.4739, 0.9922, 0.679], ["Er", 0.9904, 0.1943, 0.0102], ["Zn", 0.633, 0.962, 0.345], ["O", 0.1856, 0.7524, 0.7347], ["Er", 0.1809, 0.426, 0.9359], ["O", 0.8269, 0.8877, 0.0395], ["O", 0.9005, 0.7876, 0.2716], ["Zn", 0.5895, 0.6167, 0.7001], ["O", 0.372, 0.9733, 0.93], ["O", 0.0972, 0.899, 0.0439], ["O", 0.1984, 0.3486, 0.7695], ["O", 0.9865, 0.0361, 0.5895], ["Er", 0.6177, 0.1903, 0.5218], ["O", 0.756, 0.3992, 0.9268], ["O", 0.0907, 0.6286, 0.1904], ["O", 0.7344, 0.2749, 0.6473], ["Er", 0.6479, 0.3207, 0.809], ["Er", 0.3149, 0.3142, 0.4452], ["Er", 0.8677, 0.9307, 0.4633], ["O", 0.9215, 0.5135, 0.297], ["O", 0.5761, 0.1904, 0.072], ["O", 0.8002, 0.3683, 0.1748], ["Zn", 0.6758, 0.5472, 0.0073], ["O", 0.7352, 0.7786, 0.7079], ["O", 0.2989, 0.1375, 0.3779], ["Er", 0.8751, 0.6512, 0.6439]]}, "run_times": ["r²SCAN and HSE06 on the channel's crystal in our DFT code (8 atoms): 26 s on 16 vCPUs (Intel Xeon).", "melt, quench and vibrations of the glass with PET-MAD, 6 runs (108 atoms): 1,760 to 2,204 s each on 4 vCPUs (AMD EPYC).", "r²SCAN relaxation of the glass in our DFT code, 6 runs (108 atoms): 135 to 1,040 s each on 16 vCPUs (AMD EPYC, Intel Xeon).", "levels of the glass in our DFT code, once with HSE06 and twice with dielectric-dependent PBE0, 6 runs (108 atoms): 291 to 541 s each on 16 vCPUs (AMD EPYC, Intel Xeon).", "melt and quench of the insulator on the channel with PET-MAD, 10 runs (224 atoms): 713 to 1,513 s each on 16 vCPUs (AMD EPYC, Intel Xeon).", "r²SCAN relaxation of the stack in our DFT code, 10 runs (224 atoms): 163 to 412 s each on 16 vCPUs (AMD EPYC, Intel Xeon)."]}